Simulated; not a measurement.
{"formula": "InBr3", "space_group": "R-3", "property": "point defect", "of": {"defect": "O on Br's site"}, "method": {"name": "r²SCAN+rVV10 supercell at one k-point, searched from several starting structures in PBEsol, corrected for its size, and set against HSE06's band edges", "program": "VASP 6.6.1, with our DFT code for the band edges and the permittivity, and pydefect 0.10.1 for the correction", "known_error": "Twenty-four acceptors' levels were 0.26 eV from measured ones on average, and mostly too deep; formation energies were 0.5 eV off for Schottky and Frenkel pairs, nearly all in halides, and a like calculation of neutral oxygen vacancies was 0.8 eV off."}, "notes": ["Charges from +3 to −1 were calculated, in a supercell of 48 atoms whose images lie 12.0 Å apart. There, at one mean-value k-point, away from Γ, VASP relaxed 16 defect structures with PBEsol, and then, with r²SCAN+rVV10, the best at each charge that the defect held. A relaxation stops, often at its first step in the second functional, once it is predicted to gain under 4 meV more in the first or 8 meV in the second, and that gain is counted. One that runs out of steps may have up to 50 meV left. The size correction (after Kumagai and Oba) uses a static permittivity of 4.3 to 8.5 by axis.", "The remaining notes are on the crystal's structure and ground state.", "The gap of a halide in r²SCAN+rVV10 is typically 25 to 35% too narrow, by our tests."], "caution": "Some of these results are doubtful; see the notes after them.", "values": {"stable_charges": null, "transition_levels": null, "formation_energy_with_fermi_level_at_valence_band_top_eV": null, "formation_energy_with_fermi_level_in_mid_gap_eV": null}, "structure": {"cell": {"a": 6.721, "c": 18.9}, "sites": [["In", "6c", 0, 0, 0.1662], ["Br", "18f", 0.0011, 0.3467, 0.418]], "relaxed_in": "r²SCAN+rVV10", "starting_structure": "a calculated one from the Open Quantum Materials Database"}, "ground_state": {"method": "r²SCAN+rVV10", "program": "our DFT code", "energy_above_hull_meV_per_atom": 0, "magnetic_order": "none"}, "notes_on_the_results": {"notes": ["The band edges are HSE06's, by our DFT code, 3.8 eV apart. Aligned by the mean electrostatic potential, HSE06's valence-band top lies 0.45 eV below r²SCAN+rVV10's, and its conduction-band bottom 0.19 eV above r²SCAN+rVV10's, whose gap is 3.17 eV with the supercell's settings. Unless it is said below, a deep level stays put while those edges move, so its depth changes by that edge's shift.", "The defect's levels aren't settled, since at a charge of +3 the whole cell rearranged. Started from the same rearrangement, the perfect supercell gains nothing that matters in PBEsol, so the rearrangement is the defect's own, and reaches too far for this cell.", "The study goes on without counting those runs of the defect, so none of the numbers below is settled. As the Fermi level rises through the gap, the defect's charge goes from +1 to 0, then −1. (+1/0) lies 1.40 eV above the valence-band top and 2.41 eV below the conduction-band bottom. (0/−1) lies 1.53 eV above the valence-band top and 2.28 eV below the conduction-band bottom. A missing state could only deepen the acceptor level.", "At a charge of −1, it has 2 In at 2.03 Å, where Br had 2 In at 2.69 Å, and lies 0.6 Å off the site. At a charge of 0, with one unpaired electron and 69% of the atoms' spin on one O, it has 2 In at 2.09 Å, where Br had 2 In at 2.69 Å, and lies 1.2 Å off the site. At a charge of +1, it has 1 Br at 1.95 Å and 2 In at 2.13 to 2.17 Å, where Br had 2 In at 2.69 Å, and lies 2.6 Å off the site, and one Br atom has moved 0.8 Å away from the defect's site, and two Br have formed a bond of 2.82 Å.", "Formation energy, not settled: 2.42 eV with the Fermi level in mid-gap (1.40 eV at the valence-band top and 0.52 eV at the conduction-band bottom), under the conditions of growth that favour the defect most, with chemical potentials, counted from the elements at 0 K, of −2.66 eV for O and −1.08 eV for Br, in equilibrium with Br₂ gas at 1000 K and 1 bar and solid InOBr from the Materials Project.", "At a charge of 0 the defect can capture an electron from the conduction-band bottom, which frees 2.28 eV. Its luminescence isn't settled, since its levels aren't, so these numbers are only for information. The atoms then move, by 6.6 amu^½ Å in mass-weighted distance, and give 1.48 eV to phonons, so the emission peaks at 0.80 eV. Of that relaxation, 0.20 eV is the correction for the cell's size, mostly for the ions' polarisation beyond it. The motion and its forces are only those within the cell. By the forces that set off that motion, the phonons' mean energy is 23 meV, and so the Huang–Rhys factor is 65. That makes the band 0.43 eV wide at half its height in the cold, and 0.67 eV at 300 K. The two states' parabolas cross 0.11 eV up, which is the classical barrier to capture without light. Any error in HSE06's gap passes into these energies.", "At a charge of +3 at least one starting structure didn't settle, or rearranged the whole cell, and is left out.", "These further numbers aren't settled. Another state at a charge of +3 isn't counted, since the whole cell rearranged. If it is counted, then by r²SCAN+rVV10's own states, at +3, +2, +1, 0 and −1, (+3/+1) lies 0.05 eV above the valence-band top.", "At a charge of +1 it has moved so far that it is really an interstitial beside a vacancy. Only the nearest neighbours are listed, so longer bonds may be left out."]}, "run_times": {"this_property": ["Our DFT code, r²SCAN single point, 2 runs (8 atoms): 6 s (50 k-points) and 9 s (196 k-points) on 4 vCPUs (Intel Xeon).", "Our DFT code, r²SCAN single point with band energies, 4 runs (8 atoms): from 6 s (50 k-points, bands at 18 k-points) to 8 s (50 k-points, bands at 41 k-points) on 4 vCPUs (Intel Xeon), summing to 27 s.", "Our DFT code, HSE06 single point with band energies (8 atoms, 25 k-points, bands at 5 k-points): 52 s on 16 vCPUs (Intel Xeon).", "Our DFT code, r²SCAN DFPT Γ-point phonons, permittivity and Born charges with their ground state (8 atoms, 50 k-points, further k-points of its own for the field's response): 34 s on 16 vCPUs (Intel Xeon).", "pydefect, finite-size charge corrections, 20 runs: 2 to 5 s each on 4 vCPUs, summing to 54 s.", "Its runs, timed or not, include those on the perfect crystal, and any on an element, but not those behind its hull of competing phases."]}}